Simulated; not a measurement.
{"formula": "BaTiO3", "space_group": "R3m", "property": "core-level shift in X-ray photoemission", "of": {"line": "Ti 2p", "reference": "titanium, in space group 194"}, "method": {"name": "r²SCAN without spin–orbit coupling, with a core electron taken out of one atom in a supercell of 80 atoms, and the valence electrons relaxed (ΔSCF). Our own script subtracts the reference crystal's result", "program": "VASP 6.6.1, with our DFT code and pydefect 0.10.1 for a charged supercell's images", "known_error": "In our tests on 16 lines of oxides with a gap, 11 shifts were 0.4 to 1.5 eV above the measured ones, by 1.1 on average, and the others, which were Ti's and those of the narrow-gap Bi₂O₂Se, were up to 0.8 below them."}, "notes": ["The hole leaves the supercell charged. The screening part includes a correction of +0.39 eV for its periodic images, with the electrons' permittivity of 4.9 to 5.4 that our DFT code gives in r²SCAN.", "Counted from the valence band's top, as the known error's measurements of such crystals are too, a shift tells as much of that top as of the atom's charge. Counted from the Fermi level, as most spectra are, the line would lie higher by up to that top's real distance from the conduction band. The top is r²SCAN's, whose error differs between kinds of state, so a small shift between two crystals with unlike tops may be the functional's.", "A positive shift is a higher binding energy than the reference's. The initial-state part is from the level's depth in the ground state, and the screening part is positive where the hole is screened less well than in the reference. Satellites, vibrations and surfaces are left out.", "The level's depth is from the crystal's own cell, and the screening part from two runs of the supercell with the same settings, with the hole and without. There the hole's atom is a species of its own, and the others may have softer PAW files.", "The reference was calculated at its measured structure.", "The remaining notes are on the crystal's structure and ground state.", "The gap in r²SCAN is typically 20 to 30% too narrow, by our tests."], "structure": {"cell": {"a": 5.68, "c": 6.994}, "sites": [["Ba", "3a", 0, 0, 0], ["Ti", "3a", 0, 0, 0.4865], ["O", "9b", 0.1635, 0.8365, 0.3496]], "relaxed_in": "r²SCAN", "starting_structure": "a measured one from the Crystallography Open Database"}, "values": {"binding_energy_from_the_valence_band_top_eV": 455.27, "binding_energy_shift_eV": 1.47, "initial_state_part_eV": -0.32, "screening_part_eV": 1.79, "counted_from": "the valence band's top", "reference_counted_from": "the Fermi level"}, "ground_state": {"method": "r²SCAN", "program": "our DFT code", "energy_above_hull_meV_per_atom": 0, "magnetic_order": "none"}, "run_times": {"this_property": ["Our DFT code, r²SCAN DFPT permittivity and Born charges with their ground state (5 atoms, 250 k-points, 250-point k-mesh for the density and further k-points of its own for the field's response): 8 s on 4 vCPUs (AMD EPYC).", "pydefect, image-charge correction: 2 s on 4 vCPUs (AMD EPYC).", "Its runs, timed or not, include those on its reference."]}}